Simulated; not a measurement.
{"formula": "Hg2GeO4", "space_group": "Fddd", "property": "large polarons", "method": {"name": "r²SCAN, by Fröhlich's model and Feynman's solution of it, from the band masses, the Born charges and the vibrations at Γ", "program": "dft", "known_error": "In our tests on six simple semiconductors and halides, the electrons' coupling lay within 20% of the value that follows from measurements in five (listed by Devreese, arXiv:cond-mat/0004497) and was half of it in CuCl (whose measured phonon we took from memory), and holes, edges of d or f bands and compounds of Pb, Bi or Po weren't tested."}, "notes": ["Spin–orbit coupling is left out. Where an edge is made of the levels of Hg, other than s levels, it can change that carrier's mass severalfold, and the other values change with the mass.", "Masses are in electron masses, at the polar phonons' energy from each band edge, and α is the Fröhlich coupling. The model leaves out short-range forces, which can trap a carrier whatever its α.", "Here k is in the reciprocal vectors of the cell that is given.", "The remaining notes are on the crystal's structure and ground state.", "The gap in r²SCAN is typically 20 to 30% too narrow, by our tests."], "caution": "Some of these results are doubtful; see the notes after them.", "structure": {"origin_choice": 2, "cell": {"a": 6.686, "b": 10.81, "c": 11.49}, "sites": [["Hg", "16f", 0.125, 0.4481, 0.125], ["Ge", "8a", 0.125, 0.125, 0.125], ["O", "32h", 0.0191, 0.272, 0.4589]], "relaxed_in": "r²SCAN", "starting_structure": "a measured one from the Crystallography Open Database"}, "values": {"electron_frohlich_coupling": 1.66, "electron_polaron_binding_meV": 67, "electron_polaron_mass_m_e": 0.57, "hole_frohlich_coupling": null, "hole_polaron_binding_meV": null, "hole_polaron_mass_m_e": null, "mean_longitudinal_polar_phonon_meV": 40}, "ground_state": {"method": "r²SCAN", "program": "dft", "energy_above_hull_meV_per_atom": 2, "magnetic_order": "none"}, "notes_on_the_results": {"notes": ["ε∞ is 4.60 and ε₀ is 10.6, and 1/ε∞ − 1/ε₀, as a mean over directions, is 0.122. The longitudinal polar modes that screen most lie between 17 and 97 meV. One mean stands for them only roughly.", "Electrons, at Γ: the conductivity mass is 0.41, and α uses ⟨√m⟩² = 0.44. Summed over the polar modes, α is 1.66, and with a mean phonon of 39 meV the length √(ħ/2mω) is 14.8 Å. The polaron is bound by 66.6 meV, and its mass is 0.57.", "Holes, at Γ: the conductivity mass is 2.0, and α uses ⟨√m⟩² = 2.6. Summed over the polar modes, α is 3.93, and with a mean phonon of 39 meV the length √(ħ/2mω) is 6.1 Å. The polaron is bound by 164 meV, and its mass is 9.5. With the band's anisotropy, the coupling is taken to add to the polaron's mass as α = 5.34 would in a round band. By direction and band, the masses run from about 1.1 to 12 or more, so one mass stands for them only roughly. None of these numbers for the holes counts as a value, since in r²SCAN another valley at a point near k = (0.75, 0, 0), or a flat stretch of the band, lies within 0.05 eV of their edge, and the model leaves that out."]}, "run_times": {"this_property": ["r²SCAN DFPT Γ-point phonons, permittivity and Born charges with their ground state (14 atoms, 72 k-points, further k-points of its own for the field's response): 67 s on 16 vCPUs (AMD EPYC).", "r²SCAN single point with band energies, 3 runs (14 atoms, 45 k-points): from 6 s (bands at 24 k-points) to 24 s (bands at 64 k-points) on 4 vCPUs (AMD EPYC), summing to 49 s.", "r²SCAN single point with band energies (14 atoms, 45 k-points, bands at 79 k-points): 8 s on 16 vCPUs (AMD EPYC).", "Together these used 23 vCPU-minutes."]}}